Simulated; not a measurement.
{"formula": "TiGaAl", "space_group": "I4_1/amd", "property": "plasma frequency and Fermi velocity", "method": {"name": "r²SCAN", "program": "The DFT code and BoltzTraP2 26.3.1", "known_error": "In our tests on 28 metals, its plasma frequencies missed the measured ones by 13% in the median and were mostly too high, most of all in the magnets Fe and FeSn, at 1.7 and 2.6 times the measured."}, "notes": ["BoltzTraP2 interpolated the bands from 119 irreducible k-points. The sums over the Fermi surface are at 300 K, without spin–orbit coupling. The plasma frequency is Drude's, unscreened. All electrons are taken to have one mean free path λ, which isn't calculated. Correlations that make electrons heavier are left out."], "values": {"plasma_frequency_eV": 3.3, "rms_fermi_velocity_1e5_m_per_s": 4.61, "resistivity_times_mean_free_path_1e-16_ohm_m2": 22.0, "lowest_plasma_frequency_eV": 2.7, "highest_plasma_frequency_eV": 3.57, "resistivity_times_mean_free_path_along_best_axis_1e-16_ohm_m2": 18.6, "resistivity_times_mean_free_path_along_worst_axis_1e-16_ohm_m2": 34.1}, "structure": {"origin_choice": 2, "cell": {"a": 3.938, "c": 24.096}, "sites": [["Ti", "8e", 0, 0.25, 0.2984], ["Ga", "8e", 0, 0.25, 0.1247], ["Al", "8e", 0, 0.25, 0.7874]], "relaxed_in": "r²SCAN", "starting_structure": "a calculated one from the Open Quantum Materials Database"}, "ground_state": {"method": "r²SCAN", "program": "dft", "energy_above_hull_meV_per_atom": 0, "magnetic_order": "none"}, "notes_on_the_results": {"notes": ["The plasma frequency is 3.57 eV in the ab plane and 2.70 along c, with a root mean square of 3.30. On their own k-mesh, these sums have 0.31 states per eV and atom at the Fermi level.", "The resistivity times λ is 18.6 × 10⁻¹⁶ Ω m² in the ab plane and 34.1 along c, with a harmonic mean of 22.0."]}, "run_times": {"this_property": ["r²SCAN single point with band energies (12 atoms, 256 k-points, bands at 51 k-points): 13 s on 4 vCPUs (AMD EPYC).", "r²SCAN single point with band energies, 2 runs (12 atoms, 256 k-points): 7 s (bands at 119 k-points) and 17 s (bands at 320 k-points) on 16 vCPUs (AMD EPYC).", "BoltzTraP2, band interpolation and Boltzmann transport, 2 runs (12 atoms, 6 bands): 3 s (119 irreducible k-points) and 4 s (51 irreducible k-points) on 4 vCPUs (Intel Xeon).", "Together these used 7.7 vCPU-minutes."]}}